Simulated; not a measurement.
{"step": "CH3CCHCCH3* → CH3CCHCCH2* + H*", "face": "CoSi(100)", "about": "Part of a network of reactions for the thermal atomic layer deposition of CoSi on itself. The slab was cut from the crystal at rev-vdW-DF2's lattice (a = 4.419 Å), and is 7.5 Å thick, with its lowest 50% of atoms held and Co and Si outermost. In rev-vdW-DF2 it had the lowest surface energy, by only 1 to 3%, of 29 endings of 6 low-index faces that aren't polar, each in its smallest cell, at chemical potentials midway between those of the film's equilibria with its two neighbouring solids. In rev-vdW-DF2's tests of this slab with Cl, CO and an adatom, a finer k-mesh than the energies' moved an energy of adsorption by up to 0.008 eV (0.5%), a wider cell (where the site was the same) by 0.005 eV (0.3%), and more held layers by 0.01 eV (0.7%), where the percentages are of those energies' mean size. The clean slab has no moment in rev-vdW-DF2, but r²SCAN+rVV10 has a magnetic state that is 20 meV an atom lower, which isn't used.", "method": "Plane-wave PAW DFT in our DFT code. rev-vdW-DF2 made the structures and vibrations, from starts that learned potentials proposed, and r²SCAN+rVV10, optB88-vdW and RPBE are single points on those structures. optB88-vdW is close kin to rev-vdW-DF2, so their agreement shows little, and RPBE has no dispersion, so it binds large fragments too weakly. A star marks what is adsorbed. Each fragment is alone in its cell on a clean face, where a film that grows is crowded and rough. Energies are electronic, with no zero-point energy unless they say so. The slab is Co48Si48, with its lowest 48 atoms held, in a cell of 1.17 nm² by 25 Å, with a dipole correction. Its k-mesh is 2×2 shifted for structures and 3×3 for energies, which are extrapolated from a Gaussian smearing of 0.2 eV. Each energy had a search for lower electronic states. rev-vdW-DF2's also tested for a magnet, and the other methods have spin only where it found one. Wavenumbers are with the slab held still, so by the reduced mass the stretch of a bond to one of its atoms is too low, by up to about half where that atom is much the lighter. Reactants and products are each at their lowest found, and apart, from runs that aren't among those timed here. Atoms count as bonded within 1.22 times the sum of their covalent radii plus 0.1 Å, and hollows of different stacking aren't told apart.", "search": "The learned potential PET-MAD began 18 scans and 40 guesses with the bonds half made, and refined the lowest, which it also tried at 24 other places. Another learned potential climbed from 32 copies of the lowest tops. DFT tried 2 of the lowest paths, and a lower one may exist. Moves between sites and conformers are taken to be faster than the step. One calculator jumped between all these structures, which is the likely cause of any warning on its trajectory's energy.", "known_errors": ["Against 15 barriers of small molecules on Ru, Rh, Ir and NiAl, derived from measurements (three are those of functionals that match molecular beams, one of them RPBE), the mean absolute error was 0.41 eV (46% of the mean size) in rev-vdW-DF2, 0.50 (55%) in r²SCAN+rVV10, 0.35 (39%) in optB88-vdW and 0.16 (18%) in RPBE. On average rev-vdW-DF2 put the 7 from the gas 0.56 eV (77%) too low, the 5 splittings on the surface 0.29 eV (31%) too low and the 3 recombinations 0.28 eV (22%) too high. In rev-vdW-DF2, 29 differences between them of over 0.2 eV (0.87 on average) were 58% off, and 86% had the right sign. So rev-vdW-DF2 missed our pass mark (0.2 eV and 25%, with differences under 50% off and 85% right in sign). RPBE met it. Trends between faces are barely tested. No measured case had a halogen, a precursor or a large ligand, or was on Mo or a silicide.", "A random 162 steps were searched again on PET-MAD alone, about three times as hard and from another seed. In rev-vdW-DF2 its top was over 0.1 eV lower (about 14% of a typical barrier) in 24, and that much higher in 11. Only 10 of the lower ones were converged saddles that lead to the products, and those were at most 0.5 eV lower.", "As a test of the program alone, VASP made r²SCAN+rVV10 single points on the same structures for 1099 steps of smaller fragments without spin. Its barriers differed from our DFT code's by a mean 0.004 eV (0.6% of their mean size), and by at most 0.03."], "outcome": "The top is a saddle that was converged on DFT's forces, with a negative curvature along its mode. DFT relaxations from its two sides gave the structures before and after it. Those could stop at 0.05 eV/Å, so either may be a shelf and no true minimum.", "top_above_the_reactants_eV": {"rev-vdW-DF2": 0.42, "r²SCAN+rVV10": 0.39, "optB88-vdW": 0.38, "RPBE": 0.3, "range": "0.12 eV, 32% of their mean size (0.04 eV without RPBE)"}, "reaction_energy_eV": {"rev-vdW-DF2": -0.15, "r²SCAN+rVV10": -0.31, "optB88-vdW": -0.06, "RPBE": -0.11, "range": "0.25 eV, 159% of their mean size (0.25 eV without RPBE)", "signs": "agree"}, "rates": {"about": "By transition-state theory, at kT/h over the highest in free energy of the top and the two sides, with no tunnelling, diffusion or count of equivalent paths. Where two fragments meet, a constant is per site, and is to be multiplied by both coverages. The adsorbate's atoms vibrate harmonically on a rigid slab, with imaginary modes and those under 50 cm⁻¹ raised to that, which understates the entropy of what is loosely bound.", "°C": [200, 300, 400], "forward": {"rev-vdW-DF2_zero_point_change_to_the_top_eV": -0.12, "rev-vdW-DF2_prefactor_over_the_top_at_300_°C_per_s": "2.6e+13", "log10_rate_constant_per_s": {"rev-vdW-DF2": [10.2, 10.8, 11.3], "r²SCAN+rVV10": [10.5, 11.1, 11.5], "optB88-vdW": [10.6, 11.1, 11.6], "RPBE": [11.5, 11.9, 12.2], "range": [1.3, 1.1, 0.9], "range_without_RPBE": [0.4, 0.3, 0.3]}}, "backward": {"rev-vdW-DF2_zero_point_change_to_the_top_eV": 0.02, "rev-vdW-DF2_prefactor_over_the_top_at_300_°C_per_s": "4.4e+13", "log10_rate_constant_per_s": {"rev-vdW-DF2": [7.3, 8.5, 9.3], "r²SCAN+rVV10": [5.9, 7.3, 8.3], "optB88-vdW": [8.7, 9.6, 10.3], "RPBE": [9.0, 9.9, 10.5], "range": [3.1, 2.6, 2.2], "range_without_RPBE": [2.8, 2.3, 2.0]}}}, "in_rev-vdW-DF2": {"apart": {"CH3CCHCCH3*": "C to 1 Co and 1 Si (×2); C to 1 Co", "CH3CCHCCH2*": "C to 1 Si; C to 2 Co and 1 Si; C to 1 Co; C to 1 Co and 1 Si", "H*": "H to 1 Co and 1 Si"}, "along_the_path": {"before": {"eV_against_the_top_on_the_structures_mesh": -0.36, "parting_C9–H11_Å": 1.1, "bonded": "C to 1 Co; C to 1 Si"}, "top": {"eV_against_the_top_on_the_structures_mesh": 0.0, "parting_C9–H11_Å": 1.73, "bonded": "C to 1 Co (×2); C to 1 Co and 1 Si; H to 1 Co"}, "after": {"eV_against_the_top_on_the_structures_mesh": -0.13, "parting_C9–H11_Å": 2.43, "bonded": "C to 1 Co (×2); C to 1 Co and 1 Si; H to 1 Co and 1 Si"}}, "at_the_top": {"bonds_to_the_slab_Å": {"C5–Co(s)": [1.92], "C8–Si(s)": [1.85], "C8–Co(s)": [2.29], "C9–Co(s)": [2.13], "H11–Co(s)": [1.49]}, "own_bonds_Å": {"C1–C5": 1.5, "C5–C6": 1.38, "C6–C8": 1.44, "C8–C9": 1.42}, "bader_charge_e": -1.04, "bader_charges_e": {"C1": 0.01, "C5": -0.2, "C6": -0.05, "C8": -0.74, "C9": -0.1}, "work_function_eV": {"clean": 4.79, "with_it": 4.43}, "d_band_centre_of_the_bonded_atoms_when_clean_eV": -1.05, "largest_move_of_a_slab_atom_Å": 0.23, "wavenumbers_cm-1": "555i 62 116 141 179 218 252 339 361 404 436 473 532 574 793 812 933 970 985 1038 1047 1194 1214 1316 1334 1396 1406 1431 1441 1955 2867 2939 2966 2982 2993 3057", "structure_Å": "C1 0.00 0.00 2.65; H2 0.88 0.49 2.19; H3 -0.14 0.44 3.65; H4 0.27 -1.06 2.76; C5 -1.22 0.18 1.78; C6 -2.23 0.99 2.26; H7 -2.11 1.48 3.24; C8 -3.51 1.05 1.62; C9 -4.62 1.78 2.12; H10 -5.63 1.35 2.05; H11 -4.77 3.33 1.38; H12 -4.46 2.35 3.05; Co(s) -1.19 -0.62 0.04; Si(s) -3.39 0.18 0.00; Co(s) -4.40 2.57 0.15"}}, "run_times": ["a search for a fragment's poses with the learned potential PET-MAD (108 atoms): 1,010 s on 16 vCPUs (AMD EPYC).", "a search for a step's saddles with the learned potential PET-MAD (108 atoms): 1,510 s on 16 vCPUs (AMD EPYC).", "rev-vdW-DF2 search for a saddle and its ends in our DFT code, with the learned potential PET-MAD choosing the steps (108 atoms): 1,212 s on 16 vCPUs (AMD EPYC).", "rev-vdW-DF2 relaxation of a slab in our DFT code (96 atoms): 26 s on 16 vCPUs (AMD EPYC).", "rev-vdW-DF2 single point on a slab in our DFT code, with a search for lower electronic states, 3 runs (96 to 108 atoms): 18 to 760 s each on 16 vCPUs (AMD EPYC).", "r²SCAN+rVV10 single point on a slab in our DFT code, with a search for lower electronic states, 2 runs (96 to 108 atoms): 173 to 245 s each on 16 vCPUs (AMD EPYC).", "optB88-vdW single point on a slab in our DFT code, with a search for lower electronic states, 2 runs (96 to 108 atoms): 42 to 72 s each on 16 vCPUs (AMD EPYC).", "RPBE single point on a slab in our DFT code, with a search for lower electronic states, 2 runs (96 to 108 atoms): 36 to 87 s each on 16 vCPUs (AMD EPYC).", "searches for saddles and their ends with a learned potential, and not DFT (108 atoms): 13 s on one shared H100.", "rev-vdW-DF2 force constants of an adsorbate by finite differences in our DFT code, 2 runs (108 atoms): 977 to 1,613 s each on 16 vCPUs (AMD EPYC)."]}